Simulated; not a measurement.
{"formula": "MgPSeS2", "space_group": "C2/m", "property": "refractive index and optical absorption", "method": {"name": "r²SCAN+rVV10 by independent particles, moved to HSE06's gap, without excitons, local fields, phonons or spin–orbit coupling", "program": "dft", "known_error": "In our tests on 54 crystals with direct gaps over 1.2 eV, it missed the refractive index measured below the gap by 3% on average, while Abbe numbers were about a quarter too high, and absorption near the edge was often only half the measured."}, "notes": ["Local fields would lower the index and the absorption most for light polarised perpendicular to its layers. In our tests on four layered semiconductors, that index less the one within the layers was 0.2 to 0.6 too high, so a large birefringence may be half the real one, and a small one many times too small or of the wrong sign.", "The onsets share the error of HSE06's gap. In our tests on 150 semiconductors to which it gave 1 to 4 eV, HSE06 missed the measured gap by 0.3 eV on average, and was up to about 1 eV too narrow in ionic ones.", "Coordinates of k are in the reciprocal axes of the conventional cell.", "The remaining notes are on the crystal's structure and ground state.", "The gap in r²SCAN+rVV10 is typically 20 to 30% too narrow, by our tests."], "structure": {"cell": {"a": 6.222, "b": 10.607, "c": 6.987, "beta": 106.26}, "sites": [["Mg", "4g", 0, 0.1696, 0], ["P", "4i", 0.4397, 0, 0.836], ["Se", "4i", 0.2545, 0, 0.2606], ["S", "8j", 0.2409, 0.3385, 0.239]], "relaxed_in": "r²SCAN+rVV10", "starting_structure": "a calculated one from the Open Quantum Materials Database"}, "values": {"refractive_index_at_long_wavelengths": 2.35, "electronic_permittivity": 5.5, "refractive_index_at_589_nm": 2.45, "refractive_index_at_589_nm_by_polarisation": {"nearly perpendicular to the ab plane": 2.23, "along b": 2.53, "at 4° from a": 2.57}, "birefringence_at_long_wavelengths": 0.295, "birefringence_at_589_nm": 0.344, "abbe_number": 18, "onset_of_direct_absorption_at_1_per_μm_eV": 3.87, "onset_above_band_gap_eV": 0.42, "onset_of_direct_absorption_at_10_per_μm_eV": 4.33, "direct_absorption_at_589_nm_per_μm": 0, "efficiency_of_an_ideal_solar_cell_0.5_μm_thick_by_direct_absorption_percent": 0.3}, "ground_state": {"method": "r²SCAN+rVV10", "program": "dft", "energy_above_hull_meV_per_atom": 5, "magnetic_order": "none"}, "notes_on_the_results": {"notes": ["Every transition is moved up by 0.65 eV, which makes the least direct gap 3.47 eV, as in HSE06. That is also its band gap, to within 0.02 eV.", "The transition across r²SCAN+rVV10's least direct gap, at a point near k = (0.64, 0, −0.52), is weak: its Kane energy 2|p|²/m is 0.02 eV, as a mean over polarisations. The first transition at that point whose mean Kane energy is 1 eV or more lies 1.71 eV higher.", "Direct absorption that is under 1 per μm, but can still matter in a thick piece, begins at the least direct gap of 3.47 eV.", "The polarisations' onsets lie close together: their spread, from where one reaches 1 per μm to where all do, is 0.07 eV.", "Up to 10 eV, the mean ε₂, smoothed, has peaks of 11 at 5.8 eV and 8.8 at 8.1 eV."]}, "run_times": {"this_property": ["HSE06 single point with band energies (10 atoms, 45 k-points, bands at 8 k-points): 19 s on 16 vCPUs (AMD EPYC).", "r²SCAN+rVV10 single point with independent-particle optics, 2 runs (10 atoms, 84 k-points): 27 s (1 k-point for the optics, 20 empty bands) and 5.7 min (42 empty bands) on 4 vCPUs (AMD EPYC).", "Together these used 30 vCPU-minutes."]}}